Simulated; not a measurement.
{"material": "amorphous Al₀.₇Si₀.₃O₁.₆₅ on 4H-SiC", "family": "amorphous insulators on GaN and silicon carbide", "design": {"channel": "4H-SiC", "host": "Al", "guest": "Si", "share": 0.3, "nitrogen": 0}, "what": "one periodic stack of amorphous Al₀.₇Si₀.₃O₁.₆₅ and 4H-SiC(0001), with two interfaces", "formula": "Al30C120H24O83Si133", "method": "Quenched from the melt with the learned potential PET-MAD, and partly relaxed in r²SCAN with the channel's inner planes held. The barriers use this stack's line-up, HSE06 edges for the channel, and dielectric-dependent PBE0 edges for the vibrating glass. The channel is two mirrored halves, whose backs are capped with hydrogen and face each other across a gap.", "check_against_measurements": {"summary": "Barriers for holes were compared with 18 photoemission values from three groups, mostly of simple oxides on GaN. A change of insulator within one group's values was 0.63 eV off, against 1.03 eV for predicting no change, but among the metal oxides alone it was hardly better than predicting no change. Barriers for electrons failed the same check (1.6 eV off, no better than no change), and oxynitrides, the interface's own dipole and the other properties are unchecked.", "properties": {"barrier for holes": {"bar": "missed, with an error in a change of 0.63 eV, where 0.5 was allowed and predicting no change gives 1.03", "least_change_taken_as_resolved": "0.65 eV"}}, "failed": {"barrier for electrons": "an error in a change of 1.63 eV, against a bar of 0.50 and 1.60 for predicting no change"}}, "caveats": ["The hybrid's gaps of these glasses can miss those of real films by about 2 eV either way. Silica's is 9.9 eV against a measured 8.9 (Afanas'ev and Stesmans, 2000), and MgO's barriers on GaN are 2.3 eV for holes and 0.1 for electrons, against a measured 1.2 and 2.8 (Supardan and colleagues, 2019)."], "caution": "Some of these results are doubtful; see the notes after them.", "against_photoemission": "This very pair wasn't compared. In the check's Al₂O₃ on 4H-SiC, the insulator's conduction edge over the channel's valence edge is 0.82 eV below one group's measured value, and the barrier for holes is 0.71 eV above one group's measured value. This design may miss by another amount.", "quench_ps": 13.8, "barriers_ev": {"electrons": 1.581, "holes": 3.148}, "r2scan_gap_at_one_k_point_ev": 3.026, "largest_force_left_ev_angstrom": 0.072, "structure_from_learned_potential": {"lattice_angstrom": [[9.228, 5.328, 0.0], [-9.228, 5.328, 0.0], [0.0, 0.0, 45.794]], "sites_fractional": [["Si", 1.0, 0.5017, 0.5969], ["Si", 0.1722, 0.8387, 0.6016], ["Si", 0.0021, 0.9992, 0.5966], ["Si", 0.1632, 0.3297, 0.5967], ["Si", 0.3352, 0.6671, 0.5997], ["Si", 0.3358, 0.1731, 0.5987], ["Si", 0.5008, 0.5041, 0.5981], ["Si", 0.6729, 0.8397, 0.6002], ["Si", 0.5064, 0.0046, 0.5989], ["Si", 0.6703, 0.3378, 0.5967], ["Si", 0.8377, 0.6676, 0.5978], ["Si", 0.833, 0.1697, 0.599], ["C", 0.1697, 0.6704, 0.5862], ["C", 0.3372, 0.0053, 0.5864], ["C", 0.17, 0.1675, 0.5834], ["C", 0.3328, 0.4999, 0.5848], ["C", 0.5028, 0.8347, 0.5858], ["C", 0.5019, 0.3371, 0.5851], ["C", 0.6697, 0.6706, 0.5859], ["C", 0.8352, 0.0039, 0.5849], ["C", 0.6694, 0.1705, 0.5842], ["C", 0.835, 0.5022, 0.5828], ["C", 0.0037, 0.8325, 0.5847], ["C", 0.9996, 0.3348, 0.5842], ["Si", 0.1673, 0.6679, 0.5442], ["Si", 0.3335, 0.0008, 0.5442], ["Si", 0.1676, 0.1666, 0.5429], ["Si", 0.3331, 0.5002, 0.5435], ["Si", 0.5007, 0.8334, 0.5441], ["Si", 0.4998, 0.3336, 0.5434], ["Si", 0.6672, 0.6679, 0.5438], ["Si", 0.833, 0.0005, 0.5436], ["Si", 0.6673, 0.1672, 0.5433], ["Si", 0.8337, 0.5004, 0.5426], ["Si", 0.001, 0.8327, 0.5436], ["Si", 0.9995, 0.3333, 0.5432], ["C", 0.1667, 0.5, 0.5298], ["C", 0.3333, 0.8333, 0.5298], ["C", 0.1667, 1.0, 0.5298], ["C", 0.3333, 0.3333, 0.5298], ["C", 0.5, 0.6667, 0.5298], ["C", 0.5, 0.1667, 0.5298], ["C", 0.6667, 0.5, 0.5298], ["C", 0.8333, 0.8333, 0.5298], ["C", 0.6667, 1.0, 0.5298], ["C", 0.8333, 0.3333, 0.5298], ["C", 0.0, 0.6667, 0.5298], ["C", 0.0, 0.1667, 0.5298], ["Si", 0.1667, 0.5, 0.4885], ["Si", 0.3333, 0.8333, 0.4885], ["Si", 0.1667, 1.0, 0.4885], ["Si", 0.3333, 0.3333, 0.4885], ["Si", 0.5, 0.6667, 0.4885], ["Si", 0.5, 0.1667, 0.4885], ["Si", 0.6667, 0.5, 0.4885], ["Si", 0.8333, 0.8333, 0.4885], ["Si", 0.6667, 1.0, 0.4885], ["Si", 0.8333, 0.3333, 0.4885], ["Si", 0.0, 0.6667, 0.4885], ["Si", 0.0, 0.1667, 0.4885], ["C", 0.1667, 0.6667, 0.4747], ["C", 0.3333, 0.0, 0.4747], ["C", 0.1667, 0.1667, 0.4747], ["C", 0.3333, 0.5, 0.4747], ["C", 0.5, 0.8333, 0.4747], ["C", 0.5, 0.3333, 0.4747], ["C", 0.6667, 0.6667, 0.4747], ["C", 0.8333, 0.0, 0.4747], ["C", 0.6667, 0.1667, 0.4747], ["C", 0.8333, 0.5, 0.4747], ["C", 0.0, 0.8333, 0.4747], ["C", 0.0, 0.3333, 0.4747], ["Si", 0.1667, 0.6667, 0.4335], ["Si", 0.3333, 0.0, 0.4335], ["Si", 0.1667, 0.1667, 0.4335], ["Si", 0.3333, 0.5, 0.4335], ["Si", 0.5, 0.8333, 0.4335], ["Si", 0.5, 0.3333, 0.4335], ["Si", 0.6667, 0.6667, 0.4335], ["Si", 0.8333, 0.0, 0.4335], ["Si", 0.6667, 0.1667, 0.4335], ["Si", 0.8333, 0.5, 0.4335], ["Si", 0.0, 0.8333, 0.4335], ["Si", 0.0, 0.3333, 0.4335], ["C", 1.0, 0.5, 0.4198], ["C", 0.1667, 0.8333, 0.4198], ["C", 0.0, 0.0, 0.4198], ["C", 0.1667, 0.3333, 0.4198], ["C", 0.3333, 0.6667, 0.4198], ["C", 0.3333, 0.1667, 0.4198], ["C", 0.5, 0.5, 0.4198], ["C", 0.6667, 0.8333, 0.4198], ["C", 0.5, 1.0, 0.4198], ["C", 0.6667, 0.3333, 0.4198], ["C", 0.8333, 0.6667, 0.4198], ["C", 0.8333, 0.1667, 0.4198], ["Si", 1.0, 0.5, 0.3785], ["Si", 0.1667, 0.8333, 0.3785], ["Si", 0.0, 0.0, 0.3785], ["Si", 0.1667, 0.3333, 0.3785], ["Si", 0.3333, 0.6667, 0.3785], ["Si", 0.3333, 0.1667, 0.3785], ["Si", 0.5, 0.5, 0.3785], ["Si", 0.6667, 0.8333, 0.3785], ["Si", 0.5, 1.0, 0.3785], ["Si", 0.6667, 0.3333, 0.3785], ["Si", 0.8333, 0.6667, 0.3785], ["Si", 0.8333, 0.1667, 0.3785], ["C", 0.1667, 0.6667, 0.3647], ["C", 0.3333, 0.0, 0.3647], ["C", 0.1667, 0.1667, 0.3647], ["C", 0.3333, 0.5, 0.3647], ["C", 0.5, 0.8333, 0.3647], ["C", 0.5, 0.3333, 0.3647], ["C", 0.6667, 0.6667, 0.3647], ["C", 0.8333, 0.0, 0.3647], ["C", 0.6667, 0.1667, 0.3647], ["C", 0.8333, 0.5, 0.3647], ["C", 0.0, 0.8333, 0.3647], ["C", 0.0, 0.3333, 0.3647], ["H", 0.1667, 0.6667, 0.3414], ["H", 0.3333, 0.0, 0.3414], ["H", 0.1667, 0.1667, 0.3414], ["H", 0.3333, 0.5, 0.3414], ["H", 0.5, 0.8333, 0.3414], ["H", 0.5, 0.3333, 0.3414], ["H", 0.6667, 0.6667, 0.3414], ["H", 0.8333, 0.0, 0.3414], ["H", 0.6667, 0.1667, 0.3414], ["H", 0.8333, 0.5, 0.3414], ["H", 0.0, 0.8333, 0.3414], ["H", 0.0, 0.3333, 0.3414], ["Si", 0.9992, 0.5044, 0.9997], ["Si", 0.1648, 0.8341, 0.9998], ["Si", 0.9994, 0.0047, 0.9988], ["Si", 0.1625, 0.3321, 0.0007], ["Si", 0.3352, 0.6649, 0.9992], ["Si", 0.3327, 0.1695, 0.9987], ["Si", 0.4926, 0.4965, 0.9995], ["Si", 0.6691, 0.8372, 0.0001], ["Si", 0.498, 0.002, 0.0], ["Si", 0.6641, 0.3377, 0.9996], ["Si", 0.8342, 0.6683, 0.0003], ["Si", 0.8326, 0.1705, 0.0023], ["C", 0.1689, 0.6683, 0.0131], ["C", 0.3314, 0.0012, 0.0126], ["C", 0.166, 0.1669, 0.0137], ["C", 0.3307, 0.4988, 0.0139], ["C", 0.5002, 0.8342, 0.0132], ["C", 0.4978, 0.3353, 0.014], ["C", 0.6636, 0.666, 0.0117], ["C", 0.8331, 0.0023, 0.0144], ["C", 0.6649, 0.1697, 0.0137], ["C", 0.8327, 0.5019, 0.014], ["C", 0.999, 0.8369, 0.0135], ["C", 0.9983, 0.3375, 0.014], ["Si", 0.1673, 0.6669, 0.0547], ["Si", 0.3327, 0.0002, 0.0545], ["Si", 0.1667, 0.1664, 0.0547], ["Si", 0.333, 0.4995, 0.0551], ["Si", 0.4999, 0.8335, 0.0548], ["Si", 0.4993, 0.3338, 0.0549], ["Si", 0.666, 0.6663, 0.0545], ["Si", 0.8334, 0.0002, 0.0553], ["Si", 0.6663, 0.1673, 0.055], ["Si", 0.8333, 0.5001, 0.055], ["Si", 0.0001, 0.8345, 0.0548], ["Si", 0.9997, 0.3344, 0.0553], ["C", 0.1667, 0.5, 0.0686], ["C", 0.3333, 0.8333, 0.0686], ["C", 0.1667, 1.0, 0.0686], ["C", 0.3333, 0.3333, 0.0686], ["C", 0.5, 0.6667, 0.0686], ["C", 0.5, 0.1667, 0.0686], ["C", 0.6667, 0.5, 0.0686], ["C", 0.8333, 0.8333, 0.0686], ["C", 0.6667, 1.0, 0.0686], ["C", 0.8333, 0.3333, 0.0686], ["C", 0.0, 0.6667, 0.0686], ["C", 0.0, 0.1667, 0.0686], ["Si", 0.1667, 0.5, 0.11], ["Si", 0.3333, 0.8333, 0.11], ["Si", 0.1667, 1.0, 0.11], ["Si", 0.3333, 0.3333, 0.11], ["Si", 0.5, 0.6667, 0.11], ["Si", 0.5, 0.1667, 0.11], ["Si", 0.6667, 0.5, 0.11], ["Si", 0.8333, 0.8333, 0.11], ["Si", 0.6667, 1.0, 0.11], ["Si", 0.8333, 0.3333, 0.11], ["Si", 0.0, 0.6667, 0.11], ["Si", 0.0, 0.1667, 0.11], ["C", 0.1667, 0.6667, 0.1237], ["C", 0.3333, 0.0, 0.1237], ["C", 0.1667, 0.1667, 0.1237], ["C", 0.3333, 0.5, 0.1237], ["C", 0.5, 0.8333, 0.1237], ["C", 0.5, 0.3333, 0.1237], ["C", 0.6667, 0.6667, 0.1237], ["C", 0.8333, 0.0, 0.1237], ["C", 0.6667, 0.1667, 0.1237], ["C", 0.8333, 0.5, 0.1237], ["C", 0.0, 0.8333, 0.1237], ["C", 0.0, 0.3333, 0.1237], ["Si", 0.1667, 0.6667, 0.165], ["Si", 0.3333, 0.0, 0.165], ["Si", 0.1667, 0.1667, 0.165], ["Si", 0.3333, 0.5, 0.165], ["Si", 0.5, 0.8333, 0.165], ["Si", 0.5, 0.3333, 0.165], ["Si", 0.6667, 0.6667, 0.165], ["Si", 0.8333, 0.0, 0.165], ["Si", 0.6667, 0.1667, 0.165], ["Si", 0.8333, 0.5, 0.165], ["Si", 0.0, 0.8333, 0.165], ["Si", 0.0, 0.3333, 0.165], ["C", 1.0, 0.5, 0.1786], ["C", 0.1667, 0.8333, 0.1786], ["C", 0.0, 0.0, 0.1786], ["C", 0.1667, 0.3333, 0.1786], ["C", 0.3333, 0.6667, 0.1786], ["C", 0.3333, 0.1667, 0.1786], ["C", 0.5, 0.5, 0.1786], ["C", 0.6667, 0.8333, 0.1786], ["C", 0.5, 1.0, 0.1786], ["C", 0.6667, 0.3333, 0.1786], ["C", 0.8333, 0.6667, 0.1786], ["C", 0.8333, 0.1667, 0.1786], ["Si", 1.0, 0.5, 0.2199], ["Si", 0.1667, 0.8333, 0.2199], ["Si", 0.0, 0.0, 0.2199], ["Si", 0.1667, 0.3333, 0.2199], ["Si", 0.3333, 0.6667, 0.2199], ["Si", 0.3333, 0.1667, 0.2199], ["Si", 0.5, 0.5, 0.2199], ["Si", 0.6667, 0.8333, 0.2199], ["Si", 0.5, 1.0, 0.2199], ["Si", 0.6667, 0.3333, 0.2199], ["Si", 0.8333, 0.6667, 0.2199], ["Si", 0.8333, 0.1667, 0.2199], ["C", 0.1667, 0.6667, 0.2337], ["C", 0.3333, 0.0, 0.2337], ["C", 0.1667, 0.1667, 0.2337], ["C", 0.3333, 0.5, 0.2337], ["C", 0.5, 0.8333, 0.2337], ["C", 0.5, 0.3333, 0.2337], ["C", 0.6667, 0.6667, 0.2337], ["C", 0.8333, 0.0, 0.2337], ["C", 0.6667, 0.1667, 0.2337], ["C", 0.8333, 0.5, 0.2337], ["C", 0.0, 0.8333, 0.2337], ["C", 0.0, 0.3333, 0.2337], ["H", 0.1667, 0.6667, 0.2571], ["H", 0.3333, 0.0, 0.2571], ["H", 0.1667, 0.1667, 0.2571], ["H", 0.3333, 0.5, 0.2571], ["H", 0.5, 0.8333, 0.2571], ["H", 0.5, 0.3333, 0.2571], ["H", 0.6667, 0.6667, 0.2571], ["H", 0.8333, 0.0, 0.2571], ["H", 0.6667, 0.1667, 0.2571], ["H", 0.8333, 0.5, 0.2571], ["H", 0.0, 0.8333, 0.2571], ["H", 0.0, 0.3333, 0.2571], ["Al", 0.9944, 0.0045, 0.6979], ["O", 0.798, 0.6772, 0.7604], ["O", 0.3173, 0.9208, 0.8424], ["O", 0.0757, 0.2812, 0.7797], ["Si", 0.702, 0.8315, 0.6713], ["O", 0.3756, 0.5644, 0.769], ["O", 0.5968, 0.6057, 0.8169], ["O", 0.8328, 0.1628, 0.9654], ["O", 0.0581, 0.5252, 0.7995], ["O", 0.0908, 0.9038, 0.8781], ["Si", 0.9964, 0.6723, 0.9511], ["Al", 0.4868, 0.0317, 0.7213], ["O", 0.0536, 0.4015, 0.6821], ["O", 0.982, 0.2185, 0.9111], ["Al", 0.4576, 0.7592, 0.762], ["O", 0.2705, 0.4616, 0.9187], ["Al", 0.5951, 0.0524, 0.6683], ["O", 0.3854, 0.828, 0.7329], ["Al", 0.7341, 0.9728, 0.7309], ["O", 0.5152, 0.3472, 0.9092], ["O", 0.1887, 0.8514, 0.6367], ["O", 0.0316, 0.1561, 0.6767], ["O", 0.7119, 0.9928, 0.9167], ["Al", 0.0679, 0.1321, 0.7625], ["O", 0.2461, 0.1647, 0.7662], ["Al", 0.2389, 0.0143, 0.8558], ["O", 0.0782, 0.7842, 0.7721], ["O", 0.3151, 0.4034, 0.6751], ["O", 0.5161, 0.3932, 0.7674], ["O", 0.8361, 0.8069, 0.9043], ["Al", 0.4096, 0.5921, 0.6608], ["O", 0.1587, 0.0176, 0.6826], ["Al", 0.6327, 0.1191, 0.7823], ["O", 0.1882, 0.3501, 0.7278], ["Si", 0.6784, 0.9647, 0.8382], ["Al", 0.9638, 0.9507, 0.8216], ["O", 0.7316, 0.4027, 0.7334], ["O", 0.154, 0.7521, 0.6981], ["O", 0.4533, 0.4941, 0.8707], ["Al", 0.1603, 0.6859, 0.7786], ["O", 0.8049, 0.2659, 0.7878], ["O", 0.9723, 0.4877, 0.6328], ["O", 0.6392, 0.0643, 0.7448], ["Al", 0.109, 0.4831, 0.8447], ["O", 0.901, 0.7592, 0.816], ["O", 0.3392, 0.6564, 0.6349], ["Al", 0.7464, 0.5824, 0.8324], ["O", 0.6414, 0.4186, 0.8547], ["O", 0.3443, 0.7799, 0.7897], ["O", 0.8282, 0.4807, 0.6807], ["Al", 0.4464, 0.3575, 0.6594], ["O", 0.7155, 0.0866, 0.8618], ["Al", 0.9892, 0.2697, 0.6556], ["O", 0.3508, 0.6499, 0.9638], ["O", 0.876, 0.6294, 0.8668], ["Al", 0.3851, 0.8182, 0.8285], ["O", 0.8528, 0.6726, 0.9645], ["Si", 0.1966, 0.4172, 0.6966], ["Si", 0.9513, 0.7657, 0.8913], ["Al", 0.8721, 0.4564, 0.8769], ["O", 0.1419, 0.8134, 0.9642], ["O", 0.3513, 0.2165, 0.8632], ["O", 0.8416, 0.6451, 0.6335], ["O", 0.4278, 0.1483, 0.7312], ["Si", 0.3986, 0.5669, 0.9397], ["O", 0.5299, 0.0178, 0.6334], ["Al", 0.1213, 0.3875, 0.8965], ["O", 0.6025, 0.9872, 0.8089], ["O", 0.9969, 0.5281, 0.9639], ["O", 0.7823, 0.4887, 0.8001], ["O", 0.6315, 0.8189, 0.7513], ["Al", 0.499, 0.3258, 0.9461], ["O", 0.5659, 0.6818, 0.6801], ["Al", 0.7113, 0.4901, 0.7625], ["O", 0.3313, 0.1981, 0.6365], ["Si", 0.6897, 0.3599, 0.6998], ["O", 0.6653, 0.1985, 0.6929], ["O", 0.1385, 0.0772, 0.8324], ["O", 0.4703, 0.4811, 0.9619], ["Si", 0.8348, 0.499, 0.6464], ["O", 0.6895, 0.8511, 0.6359], ["O", 0.2981, 0.6008, 0.6975], ["Al", 0.1857, 0.436, 0.7602], ["O", 0.8471, 0.85, 0.6851], ["Al", 0.4614, 0.4898, 0.7907], ["O", 0.348, 0.1849, 0.9636], ["O", 0.8197, 0.953, 0.8346], ["Al", 0.147, 0.1287, 0.6523], ["O", 0.4916, 0.5018, 0.6343], ["O", 0.6808, 0.8589, 0.9638], ["O", 0.4881, 0.1511, 0.7858], ["Al", 0.7962, 0.1567, 0.8948], ["O", 0.1421, 0.3232, 0.9658], ["O", 0.6822, 0.9627, 0.6888], ["Si", 0.8819, 0.411, 0.8055], ["O", 0.1344, 0.3355, 0.8589], ["O", 0.9063, 0.4034, 0.8403], ["Al", 0.2296, 0.8996, 0.6737], ["Al", 0.7057, 0.8197, 0.9237], ["O", 0.7851, 0.3104, 0.8996], ["O", 0.0139, 0.9967, 0.6311], ["Al", 0.6664, 0.0147, 0.9518], ["Si", 0.4999, 0.3725, 0.8754], ["O", 0.3362, 0.4059, 0.8179], ["O", 0.0644, 0.5063, 0.8821], ["O", 0.5341, 0.6774, 0.9208], ["O", 0.652, 0.3473, 0.9646], ["O", 0.9907, 0.68, 0.9164], ["Si", 0.2423, 0.6966, 0.7161], ["O", 0.992, 0.0228, 0.9633], ["O", 0.971, 0.9581, 0.7822], ["O", 0.1602, 0.5899, 0.7455], ["O", 0.5356, 0.8024, 0.846], ["O", 0.4175, 0.9744, 0.6849], ["Al", 0.4509, 0.5991, 0.8425], ["Al", 0.2359, 0.2661, 0.8417], ["Si", 0.4102, 0.2034, 0.7626], ["O", 0.5507, 0.3651, 0.6875], ["O", 0.2892, 0.6212, 0.8384], ["O", 0.8316, 0.178, 0.635], ["O", 0.513, 0.0062, 0.9646], ["Si", 0.9328, 0.7861, 0.7797], ["Al", 0.0002, 0.1785, 0.948], ["O", 0.9345, 0.0454, 0.7317], ["O", 0.1377, 0.2979, 0.6318], ["O", 0.6827, 0.3608, 0.6327]]}, "structure_after_r2scan": {"lattice_angstrom": [[9.228, 5.328, 0.0], [-9.228, 5.328, 0.0], [0.0, 0.0, 45.794]], "sites_fractional": [["Si", 0.9995, 0.5, 0.5969], ["Si", 0.172, 0.8371, 0.6012], ["Si", 0.0016, 0.9973, 0.5968], ["Si", 0.1628, 0.3279, 0.5967], ["Si", 0.3352, 0.665, 0.5998], ["Si", 0.3348, 0.1703, 0.5983], ["Si", 0.4996, 0.5009, 0.5982], ["Si", 0.6717, 0.837, 0.6001], ["Si", 0.5057, 0.0027, 0.5987], ["Si", 0.6693, 0.3356, 0.5967], ["Si", 0.8369, 0.6657, 0.598], ["Si", 0.8323, 0.1676, 0.599], ["C", 0.1693, 0.6684, 0.5863], ["C", 0.3369, 0.0034, 0.5861], ["C", 0.169, 0.1658, 0.5834], ["C", 0.3322, 0.4979, 0.5848], ["C", 0.5023, 0.833, 0.5858], ["C", 0.5012, 0.3349, 0.585], ["C", 0.6686, 0.6682, 0.5861], ["C", 0.8345, 0.0016, 0.5851], ["C", 0.6688, 0.169, 0.5842], ["C", 0.8345, 0.5006, 0.5829], ["C", 0.0027, 0.8309, 0.5848], ["C", 0.9993, 0.3334, 0.5843], ["Si", 0.1673, 0.6674, 0.5442], ["Si", 0.3335, 0.0005, 0.5441], ["Si", 0.1674, 0.1664, 0.5429], ["Si", 0.3329, 0.4997, 0.5436], ["Si", 0.5005, 0.833, 0.5442], ["Si", 0.4997, 0.3332, 0.5434], ["Si", 0.667, 0.6673, 0.544], ["Si", 0.8329, 0.0002, 0.5437], ["Si", 0.6673, 0.167, 0.5433], ["Si", 0.8336, 0.5002, 0.5427], ["Si", 0.0007, 0.8322, 0.5437], ["Si", 0.9994, 0.3331, 0.5432], ["C", 0.1667, 0.5, 0.5298], ["C", 0.3333, 0.8333, 0.5298], ["C", 0.1667, 1.0, 0.5298], ["C", 0.3333, 0.3333, 0.5298], ["C", 0.5, 0.6667, 0.5298], ["C", 0.5, 0.1667, 0.5298], ["C", 0.6667, 0.5, 0.5298], ["C", 0.8333, 0.8333, 0.5298], ["C", 0.6667, 1.0, 0.5298], ["C", 0.8333, 0.3333, 0.5298], ["C", 0.0, 0.6667, 0.5298], ["C", 0.0, 0.1667, 0.5298], ["Si", 0.1667, 0.5, 0.4885], ["Si", 0.3333, 0.8333, 0.4885], ["Si", 0.1667, 1.0, 0.4885], ["Si", 0.3333, 0.3333, 0.4885], ["Si", 0.5, 0.6667, 0.4885], ["Si", 0.5, 0.1667, 0.4885], ["Si", 0.6667, 0.5, 0.4885], ["Si", 0.8333, 0.8333, 0.4885], ["Si", 0.6667, 1.0, 0.4885], ["Si", 0.8333, 0.3333, 0.4885], ["Si", 0.0, 0.6667, 0.4885], ["Si", 0.0, 0.1667, 0.4885], ["C", 0.1667, 0.6667, 0.4747], ["C", 0.3333, 0.0, 0.4747], ["C", 0.1667, 0.1667, 0.4747], ["C", 0.3333, 0.5, 0.4747], ["C", 0.5, 0.8333, 0.4747], ["C", 0.5, 0.3333, 0.4747], ["C", 0.6667, 0.6667, 0.4747], ["C", 0.8333, 0.0, 0.4747], ["C", 0.6667, 0.1667, 0.4747], ["C", 0.8333, 0.5, 0.4747], ["C", 0.0, 0.8333, 0.4747], ["C", 0.0, 0.3333, 0.4747], ["Si", 0.1667, 0.6667, 0.4335], ["Si", 0.3333, 0.0, 0.4335], ["Si", 0.1667, 0.1667, 0.4335], ["Si", 0.3333, 0.5, 0.4335], ["Si", 0.5, 0.8333, 0.4335], ["Si", 0.5, 0.3333, 0.4335], ["Si", 0.6667, 0.6667, 0.4335], ["Si", 0.8333, 0.0, 0.4335], ["Si", 0.6667, 0.1667, 0.4335], ["Si", 0.8333, 0.5, 0.4335], ["Si", 0.0, 0.8333, 0.4335], ["Si", 0.0, 0.3333, 0.4335], ["C", 1.0, 0.5, 0.4198], ["C", 0.1667, 0.8333, 0.4198], ["C", 0.0, 0.0, 0.4198], ["C", 0.1667, 0.3333, 0.4198], ["C", 0.3333, 0.6667, 0.4198], ["C", 0.3333, 0.1667, 0.4198], ["C", 0.5, 0.5, 0.4198], ["C", 0.6667, 0.8333, 0.4198], ["C", 0.5, 1.0, 0.4198], ["C", 0.6667, 0.3333, 0.4198], ["C", 0.8333, 0.6667, 0.4198], ["C", 0.8333, 0.1667, 0.4198], ["Si", 1.0, 0.5, 0.3785], ["Si", 0.1667, 0.8333, 0.3785], ["Si", 0.0, 0.0, 0.3785], ["Si", 0.1667, 0.3333, 0.3785], ["Si", 0.3333, 0.6667, 0.3785], ["Si", 0.3333, 0.1667, 0.3785], ["Si", 0.5, 0.5, 0.3785], ["Si", 0.6667, 0.8333, 0.3785], ["Si", 0.5, 1.0, 0.3785], ["Si", 0.6667, 0.3333, 0.3785], ["Si", 0.8333, 0.6667, 0.3785], ["Si", 0.8333, 0.1667, 0.3785], ["C", 0.1667, 0.6667, 0.3647], ["C", 0.3333, 0.0, 0.3647], ["C", 0.1667, 0.1667, 0.3647], ["C", 0.3333, 0.5, 0.3647], ["C", 0.5, 0.8333, 0.3647], ["C", 0.5, 0.3333, 0.3647], ["C", 0.6667, 0.6667, 0.3647], ["C", 0.8333, 0.0, 0.3647], ["C", 0.6667, 0.1667, 0.3647], ["C", 0.8333, 0.5, 0.3647], ["C", 0.0, 0.8333, 0.3647], ["C", 0.0, 0.3333, 0.3647], ["H", 0.1667, 0.6667, 0.3414], ["H", 0.3333, 0.0, 0.3414], ["H", 0.1667, 0.1667, 0.3414], ["H", 0.3333, 0.5, 0.3414], ["H", 0.5, 0.8333, 0.3414], ["H", 0.5, 0.3333, 0.3414], ["H", 0.6667, 0.6667, 0.3414], ["H", 0.8333, 0.0, 0.3414], ["H", 0.6667, 0.1667, 0.3414], ["H", 0.8333, 0.5, 0.3414], ["H", 0.0, 0.8333, 0.3414], ["H", 0.0, 0.3333, 0.3414], ["Si", 0.9985, 0.5019, 0.0001], ["Si", 0.1637, 0.8315, 0.9997], ["Si", 0.9988, 0.002, 0.9992], ["Si", 0.1617, 0.3301, 0.0008], ["Si", 0.3348, 0.663, 0.9993], ["Si", 0.3322, 0.1682, 0.9987], ["Si", 0.4935, 0.4953, 0.0001], ["Si", 0.6684, 0.8352, 0.0004], ["Si", 0.4974, 0.0002, 0.9999], ["Si", 0.6639, 0.3357, 0.9997], ["Si", 0.8336, 0.6663, 0.0004], ["Si", 0.8318, 0.1684, 0.0025], ["C", 0.1689, 0.6666, 0.0131], ["C", 0.3304, 0.9993, 0.0124], ["C", 0.1658, 0.1654, 0.0138], ["C", 0.3303, 0.4971, 0.0139], ["C", 0.4994, 0.8324, 0.0132], ["C", 0.4977, 0.3337, 0.0141], ["C", 0.664, 0.6649, 0.0119], ["C", 0.8326, 0.0005, 0.0146], ["C", 0.6643, 0.1681, 0.0138], ["C", 0.832, 0.5, 0.0141], ["C", 0.9986, 0.8349, 0.0135], ["C", 0.9976, 0.3356, 0.0141], ["Si", 0.1674, 0.6666, 0.0546], ["Si", 0.3324, 0.9997, 0.0544], ["Si", 0.1668, 0.1661, 0.0547], ["Si", 0.3327, 0.499, 0.055], ["Si", 0.4997, 0.8331, 0.0547], ["Si", 0.4992, 0.3335, 0.0549], ["Si", 0.6661, 0.666, 0.0546], ["Si", 0.8333, 0.9999, 0.0553], ["Si", 0.6662, 0.1671, 0.055], ["Si", 0.833, 0.4996, 0.055], ["Si", 0.0001, 0.8342, 0.0547], ["Si", 0.9994, 0.3341, 0.0553], ["C", 0.1667, 0.5, 0.0686], ["C", 0.3333, 0.8333, 0.0686], ["C", 0.1667, 1.0, 0.0686], ["C", 0.3333, 0.3333, 0.0686], ["C", 0.5, 0.6667, 0.0686], ["C", 0.5, 0.1667, 0.0686], ["C", 0.6667, 0.5, 0.0686], ["C", 0.8333, 0.8333, 0.0686], ["C", 0.6667, 1.0, 0.0686], ["C", 0.8333, 0.3333, 0.0686], ["C", 0.0, 0.6667, 0.0686], ["C", 0.0, 0.1667, 0.0686], ["Si", 0.1667, 0.5, 0.11], ["Si", 0.3333, 0.8333, 0.11], ["Si", 0.1667, 1.0, 0.11], ["Si", 0.3333, 0.3333, 0.11], ["Si", 0.5, 0.6667, 0.11], ["Si", 0.5, 0.1667, 0.11], ["Si", 0.6667, 0.5, 0.11], ["Si", 0.8333, 0.8333, 0.11], ["Si", 0.6667, 1.0, 0.11], ["Si", 0.8333, 0.3333, 0.11], ["Si", 0.0, 0.6667, 0.11], ["Si", 0.0, 0.1667, 0.11], ["C", 0.1667, 0.6667, 0.1237], ["C", 0.3333, 0.0, 0.1237], ["C", 0.1667, 0.1667, 0.1237], ["C", 0.3333, 0.5, 0.1237], ["C", 0.5, 0.8333, 0.1237], ["C", 0.5, 0.3333, 0.1237], ["C", 0.6667, 0.6667, 0.1237], ["C", 0.8333, 0.0, 0.1237], ["C", 0.6667, 0.1667, 0.1237], ["C", 0.8333, 0.5, 0.1237], ["C", 0.0, 0.8333, 0.1237], ["C", 0.0, 0.3333, 0.1237], ["Si", 0.1667, 0.6667, 0.165], ["Si", 0.3333, 0.0, 0.165], ["Si", 0.1667, 0.1667, 0.165], ["Si", 0.3333, 0.5, 0.165], ["Si", 0.5, 0.8333, 0.165], ["Si", 0.5, 0.3333, 0.165], ["Si", 0.6667, 0.6667, 0.165], ["Si", 0.8333, 0.0, 0.165], ["Si", 0.6667, 0.1667, 0.165], ["Si", 0.8333, 0.5, 0.165], ["Si", 0.0, 0.8333, 0.165], ["Si", 0.0, 0.3333, 0.165], ["C", 1.0, 0.5, 0.1786], ["C", 0.1667, 0.8333, 0.1786], ["C", 0.0, 0.0, 0.1786], ["C", 0.1667, 0.3333, 0.1786], ["C", 0.3333, 0.6667, 0.1786], ["C", 0.3333, 0.1667, 0.1786], ["C", 0.5, 0.5, 0.1786], ["C", 0.6667, 0.8333, 0.1786], ["C", 0.5, 1.0, 0.1786], ["C", 0.6667, 0.3333, 0.1786], ["C", 0.8333, 0.6667, 0.1786], ["C", 0.8333, 0.1667, 0.1786], ["Si", 1.0, 0.5, 0.2199], ["Si", 0.1667, 0.8333, 0.2199], ["Si", 0.0, 0.0, 0.2199], ["Si", 0.1667, 0.3333, 0.2199], ["Si", 0.3333, 0.6667, 0.2199], ["Si", 0.3333, 0.1667, 0.2199], ["Si", 0.5, 0.5, 0.2199], ["Si", 0.6667, 0.8333, 0.2199], ["Si", 0.5, 1.0, 0.2199], ["Si", 0.6667, 0.3333, 0.2199], ["Si", 0.8333, 0.6667, 0.2199], ["Si", 0.8333, 0.1667, 0.2199], ["C", 0.1667, 0.6667, 0.2337], ["C", 0.3333, 0.0, 0.2337], ["C", 0.1667, 0.1667, 0.2337], ["C", 0.3333, 0.5, 0.2337], ["C", 0.5, 0.8333, 0.2337], ["C", 0.5, 0.3333, 0.2337], ["C", 0.6667, 0.6667, 0.2337], ["C", 0.8333, 0.0, 0.2337], ["C", 0.6667, 0.1667, 0.2337], ["C", 0.8333, 0.5, 0.2337], ["C", 0.0, 0.8333, 0.2337], ["C", 0.0, 0.3333, 0.2337], ["H", 0.1667, 0.6667, 0.2571], ["H", 0.3333, 0.0, 0.2571], ["H", 0.1667, 0.1667, 0.2571], ["H", 0.3333, 0.5, 0.2571], ["H", 0.5, 0.8333, 0.2571], ["H", 0.5, 0.3333, 0.2571], ["H", 0.6667, 0.6667, 0.2571], ["H", 0.8333, 0.0, 0.2571], ["H", 0.6667, 0.1667, 0.2571], ["H", 0.8333, 0.5, 0.2571], ["H", 0.0, 0.8333, 0.2571], ["H", 0.0, 0.3333, 0.2571], ["Al", 0.9931, 0.9977, 0.6971], ["O", 0.7894, 0.6642, 0.7607], ["O", 0.3133, 0.9074, 0.842], ["O", 0.0668, 0.2615, 0.7801], ["Si", 0.6996, 0.8236, 0.6712], ["O", 0.3635, 0.5502, 0.7691], ["O", 0.5906, 0.5924, 0.816], ["O", 0.8311, 0.1583, 0.9655], ["O", 0.0508, 0.4998, 0.7892], ["O", 0.0925, 0.8946, 0.8793], ["Si", 0.994, 0.6656, 0.9513], ["Al", 0.4939, 0.0288, 0.7206], ["O", 0.0537, 0.3971, 0.6822], ["O", 0.9831, 0.2102, 0.9119], ["Al", 0.4494, 0.7427, 0.7603], ["O", 0.2777, 0.4511, 0.92], ["Al", 0.5972, 0.0475, 0.6676], ["O", 0.3921, 0.8234, 0.7306], ["Al", 0.7312, 0.9616, 0.7313], ["O", 0.5168, 0.3407, 0.9091], ["O", 0.1898, 0.851, 0.6362], ["O", 0.0279, 0.1507, 0.6768], ["O", 0.714, 0.99, 0.9169], ["Al", 0.0646, 0.119, 0.7621], ["O", 0.242, 0.151, 0.7657], ["Al", 0.2379, 0.0026, 0.856], ["O", 0.0708, 0.7747, 0.772], ["O", 0.3134, 0.3914, 0.6759], ["O", 0.5119, 0.3808, 0.7677], ["O", 0.8353, 0.8007, 0.9045], ["Al", 0.4072, 0.5831, 0.6608], ["O", 0.1597, 0.0159, 0.6823], ["Al", 0.6255, 0.1046, 0.7835], ["O", 0.1795, 0.3469, 0.7289], ["Si", 0.6734, 0.953, 0.8392], ["Al", 0.9595, 0.9404, 0.8214], ["O", 0.7307, 0.3915, 0.7337], ["O", 0.1581, 0.7503, 0.6961], ["O", 0.4499, 0.4843, 0.8707], ["Al", 0.1572, 0.6794, 0.7751], ["O", 0.7959, 0.242, 0.7935], ["O", 0.9707, 0.4847, 0.6328], ["O", 0.6408, 0.057, 0.7458], ["Al", 0.125, 0.4774, 0.8479], ["O", 0.893, 0.7472, 0.8161], ["O", 0.3413, 0.6528, 0.635], ["Al", 0.7412, 0.5681, 0.8314], ["O", 0.6354, 0.409, 0.8534], ["O", 0.3391, 0.7719, 0.7876], ["O", 0.8272, 0.4749, 0.6808], ["Al", 0.4479, 0.3507, 0.6592], ["O", 0.7142, 0.0777, 0.8623], ["Al", 0.9884, 0.2665, 0.6556], ["O", 0.3512, 0.6467, 0.9638], ["O", 0.8758, 0.6219, 0.8671], ["Al", 0.3895, 0.8153, 0.8261], ["O", 0.8517, 0.6683, 0.9645], ["Si", 0.1952, 0.4098, 0.6971], ["Si", 0.9496, 0.758, 0.8916], ["Al", 0.8958, 0.4658, 0.878], ["O", 0.139, 0.8077, 0.964], ["O", 0.35, 0.2051, 0.8635], ["O", 0.8405, 0.6423, 0.6338], ["O", 0.4285, 0.1389, 0.7313], ["Si", 0.4032, 0.5651, 0.9404], ["O", 0.5296, 0.0161, 0.6332], ["Al", 0.1278, 0.3768, 0.8986], ["O", 0.5852, 0.9693, 0.8108], ["O", 0.9954, 0.5226, 0.9641], ["O", 0.7854, 0.4777, 0.7994], ["O", 0.6272, 0.8079, 0.7517], ["Al", 0.4992, 0.3231, 0.9461], ["O", 0.5653, 0.6727, 0.6799], ["Al", 0.7069, 0.4777, 0.7625], ["O", 0.3307, 0.194, 0.6361], ["Si", 0.69, 0.3524, 0.6998], ["O", 0.6671, 0.1906, 0.6934], ["O", 0.1335, 0.0633, 0.8333], ["O", 0.4748, 0.4811, 0.9623], ["Si", 0.8336, 0.4959, 0.6464], ["O", 0.6871, 0.847, 0.636], ["O", 0.3006, 0.5943, 0.6957], ["Al", 0.1642, 0.4255, 0.7619], ["O", 0.8456, 0.843, 0.6846], ["Al", 0.4509, 0.4756, 0.79], ["O", 0.3472, 0.1842, 0.9636], ["O", 0.8159, 0.9467, 0.8333], ["Al", 0.1476, 0.1295, 0.6522], ["O", 0.4881, 0.4945, 0.6345], ["O", 0.6799, 0.8556, 0.9639], ["O", 0.4829, 0.1392, 0.7861], ["Al", 0.8002, 0.1527, 0.8947], ["O", 0.1384, 0.3182, 0.9661], ["O", 0.6787, 0.9535, 0.6891], ["Si", 0.8886, 0.4025, 0.8043], ["O", 0.1384, 0.3247, 0.8609], ["O", 0.9399, 0.4291, 0.8388], ["Al", 0.2334, 0.9009, 0.6727], ["Al", 0.7072, 0.8171, 0.9242], ["O", 0.7979, 0.3117, 0.8976], ["O", 0.0156, 0.9958, 0.6313], ["Al", 0.6648, 0.0106, 0.9518], ["Si", 0.4986, 0.3635, 0.8751], ["O", 0.3303, 0.3906, 0.8179], ["O", 0.0813, 0.5043, 0.8843], ["O", 0.5353, 0.6762, 0.9208], ["O", 0.6512, 0.3431, 0.9646], ["O", 0.9854, 0.6669, 0.9164], ["Si", 0.2481, 0.6949, 0.7134], ["O", 0.9907, 0.0166, 0.9637], ["O", 0.9662, 0.9462, 0.7821], ["O", 0.1649, 0.5917, 0.7421], ["O", 0.5347, 0.7904, 0.8472], ["O", 0.4201, 0.9737, 0.6843], ["Al", 0.4526, 0.5905, 0.842], ["Al", 0.234, 0.2525, 0.8421], ["Si", 0.4069, 0.1919, 0.7625], ["O", 0.5498, 0.3552, 0.6876], ["O", 0.2914, 0.613, 0.8357], ["O", 0.8306, 0.1753, 0.6352], ["O", 0.5125, 0.0034, 0.9645], ["Si", 0.9245, 0.7738, 0.7797], ["Al", 0.9977, 0.1715, 0.949], ["O", 0.9311, 0.0328, 0.7315], ["O", 0.1369, 0.2949, 0.632], ["O", 0.6809, 0.3586, 0.6328]]}, "definitions": "The barrier for holes is the channel's valence edge less the insulator's, and that for electrons is the insulator's conduction edge less the channel's. By our own rule, the glass's valence edge passes over one filled level for every 20 anions, which in oxides usually puts it 0.2 to 0.7 eV under the highest, and with nitrogen can put it further. Its conduction edge passes over up to as many empty levels that are spread over fewer than ten atoms.", "notes_on_the_results": {"known_limit": "Against 12 measured cases on GaN and SiC, ten of this method's conduction edges were within about 0.8 eV, as often high as low. MgO's was about 3 eV too low, and that of an oxide of Al and Ti 1.5 eV too high. So a change in the barrier for electrons between insulators was no better than predicting none. "}, "run_times": ["r²SCAN and HSE06 on the channel's crystal (8 atoms): 8 s on 16 vCPUs (Intel Xeon).", "melt, quench and vibrations of the glass with PET-MAD, 6 runs (122 atoms): 1,939 to 2,261 s each on 4 vCPUs (AMD EPYC, Intel Xeon).", "r²SCAN relaxation of the glass in the DFT code, 6 runs (122 atoms): 97 to 336 s each on 16 vCPUs (AMD EPYC, Intel Xeon).", "levels of the glass in the DFT code, once with HSE06 and twice with dielectric-dependent PBE0, 6 runs (122 atoms): 254 to 381 s each on 16 vCPUs (Intel Xeon).", "melt and quench of the insulator on the channel with PET-MAD, 10 runs (294 atoms): 681 to 2,397 s each on 16 vCPUs (AMD EPYC, Intel Xeon).", "r²SCAN relaxation of the stack in the DFT code, 10 runs (390 atoms): 151 to 297 s each on 16 vCPUs (AMD EPYC, Intel Xeon)."]}